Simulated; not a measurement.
{"material": "amorphous W₆₄Ni₃₆", "nominal_atomic_percent": {"Ni": 36.0, "W": 64.0}, "how_its_cells_were_made": "The learned potential PET-MAD-S 1.6 cooled 6 melts of about 100 atoms (starting temperature 2500 to 2900 K) at 20 to 22 K/ps, with its pressure corrected to DFT's, to 45% of their starting temperature, and then to 300 K in a few ps. VASP, in r²SCAN at one k-point, without spin, then relaxed each glass's atoms and volume at 0 K. So fast a quench leaves more disorder than a real glass has, and the composition may really crystallise or unmix.", "cell": "Number 5 of 5. One cell's values scatter about the glass's.", "atoms_in_the_cell": {"Ni": 36, "W": 64}, "structure": {"method": "A learned potential's quench, relaxed in r²SCAN by VASP.", "cubic_cell_side_angstrom": 11.233, "positions_angstrom": {"Ni": [[9.85, 2.13, 10.68], [0.29, 0.8, 7.35], [5.68, 8.0, 10.49], [4.74, 9.62, 0.88], [4.15, 1.43, 8.41], [10.56, 6.88, 11.03], [10.86, 1.27, 3.36], [5.38, 8.35, 4.35], [6.89, 5.34, 6.73], [1.93, 1.47, 1.93], [7.72, 5.65, 2.53], [2.54, 9.55, 6.3], [9.51, 1.99, 8.26], [1.73, 6.3, 10.43], [11.12, 10.97, 5.28], [8.52, 9.13, 2.46], [1.75, 2.03, 8.9], [2.03, 4.84, 8.51], [5.04, 1.44, 6.08], [5.93, 5.99, 4.53], [6.06, 0.57, 0.84], [4.72, 10.61, 7.24], [5.76, 2.06, 10.21], [10.12, 4.91, 3.09], [6.09, 7.53, 6.49], [3.96, 7.12, 0.74], [1.02, 2.0, 5.16], [9.0, 6.07, 9.48], [11.12, 0.57, 0.78], [3.99, 0.21, 2.19], [1.64, 5.48, 6.2], [7.34, 1.29, 5.5], [11.02, 4.16, 5.11], [4.12, 6.57, 3.0], [7.69, 3.07, 6.88], [9.69, 9.06, 4.97]], "W": [[8.77, 11.2, 4.13], [3.13, 4.94, 1.4], [0.68, 8.61, 9.84], [9.38, 4.64, 7.4], [6.28, 10.19, 2.86], [4.07, 6.1, 9.63], [10.08, 9.46, 0.39], [7.32, 2.8, 0.86], [8.43, 5.01, 4.91], [9.35, 8.72, 9.28], [1.35, 6.1, 3.67], [6.71, 0.9, 7.94], [2.34, 10.59, 8.69], [1.48, 2.97, 0.05], [11.23, 9.22, 7.2], [3.27, 0.86, 10.82], [9.81, 1.98, 5.72], [4.33, 5.63, 7.0], [1.8, 10.28, 0.93], [3.23, 3.27, 6.75], [10.85, 4.17, 9.71], [3.56, 2.18, 3.92], [5.84, 3.57, 5.26], [4.47, 8.38, 8.1], [8.08, 7.2, 0.31], [6.91, 9.9, 5.75], [10.17, 7.33, 2.6], [4.4, 10.66, 4.69], [10.92, 10.06, 2.76], [8.47, 2.82, 3.38], [3.19, 8.81, 10.41], [9.09, 10.84, 7.24], [1.05, 8.53, 4.56], [3.23, 8.88, 2.85], [7.96, 3.55, 9.55], [8.16, 0.44, 10.06], [3.52, 4.75, 4.49], [3.46, 7.38, 5.34], [8.64, 7.65, 6.96], [9.11, 4.83, 0.62], [6.11, 1.51, 3.34], [7.27, 9.67, 0.24], [11.09, 6.44, 8.25], [2.14, 7.48, 7.87], [5.66, 4.3, 2.68], [5.27, 10.68, 9.8], [0.46, 3.37, 7.25], [6.12, 7.63, 1.98], [1.27, 7.74, 1.34], [0.54, 5.17, 1.12], [1.29, 3.54, 3.25], [5.64, 3.66, 8.24], [3.62, 3.52, 9.92], [10.92, 0.04, 9.58], [2.64, 0.76, 6.44], [6.7, 6.33, 8.94], [7.77, 7.65, 4.4], [10.52, 6.62, 5.42], [4.38, 2.6, 1.21], [6.09, 5.22, 0.09], [8.64, 0.5, 1.6], [1.98, 11.03, 3.83], [6.94, 9.26, 8.43], [10.48, 2.82, 1.59]]}}, "density": {"method": "The volume that VASP's r²SCAN gave after the learned potential's quench.", "known_error": "Against 31 measured amorphous metals it was 3% high on average, and its root-mean-square error in a change was 9%.", "g_per_cm3": 16.3}, "resistivity": {"method": "Calculated by the Kubo–Greenwood formula, in r²SCAN without spin, by our plane-wave PAW DFT code, at 500 eV on a shifted 3×3×3 mesh. The formula's delta function is broadened to a half-width of 0.1 eV at 1/e of its height. The conductivity is averaged over the axes. The structure is VASP's relaxed one, with no thermal motion, so the temperature enters only by the Fermi function. Spin–orbit coupling, localisation beyond the cell, and a real sample's impurities, voids and surfaces are left out.", "known_error": "It narrowly missed our bar on 93 measured amorphous metals with under 40% of Mn, Fe and Co. It was about 10% low on average, and the root-mean-square error of the logarithm was 26% (32% among films), against 53% for one constant. By a split made afterwards, the 71 that are based on transition metals give 21% against 28%, with 83% of clearly different pairs in the right order, where our bar is 85%. All ten that measure over 300 µΩ cm came out at 0.4 to 0.7 of that. Only one of the 93 held nitrogen, and none was a boride or phosphide of an early transition metal.", "cautions": ["Some of these results are doubtful; see the notes after them."], "at_300_k_microohm_cm": 139.0, "at_other_broadenings_microohm_cm": {"0.05 eV": 144.0, "0.2 eV": 136.0, "0.4 eV": 131.0}, "notes_on_the_results": {"cautions": ["In this cell, the program found no broadening at which the conductivity is level at 300 K.", "Among the checked alloys that were calculated at 100 to 200 µΩ cm, one constant did as well as this method (22%), so a small difference from another such alloy may not be real."]}}, "density_of_states": {"method": "Our sums over the same levels, in r²SCAN without spin, by our plane-wave PAW DFT code, each broadened by exp(−x²/s²) with s = 0.15 eV, and counting both spins.", "known_error": "It wasn't checked against measurements. A measured Sommerfeld coefficient is larger than the bare one, by the electrons' coupling to vibrations and spins.", "at_the_fermi_level_per_ev_and_atom": 0.77}, "run_times": ["r²SCAN ground state and Kubo–Greenwood sums in our DFT code (100 atoms): 309 s on 16 vCPUs (AMD EPYC)."]}